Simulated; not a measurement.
{"formula": "Hf6IrIn2", "space_group": "P-62m", "property": "optical response and colour of a metal", "method": {"name": "r²SCAN", "program": "dft", "known_error": "In our tests on 21 metals, its reflectance near 633 nm missed the measured one by 4 percentage points in the median, but by 19 to 28 in copper, TiN and AuAl₂, and in an earlier test by 38 in VN."}, "notes": ["The spectrum is that of independent particles, without local fields or spin–orbit coupling. The free electrons' damping isn't calculated, but taken as 0.1 eV. The transitions between bands are smeared by 0.1 eV, and their lifetimes, which would smooth peaks and dips, are left out.", "A reflectance is a flat surface's at normal incidence, and the colour is that of its mirror reflection in daylight. They and ε are means over polarisations. The film is free-standing and has that mean ε, and the sunlight is AM1.5G. The sphere is far smaller than the wavelength, and a value for a range is a mean over photon energy.", "The lowest plasmon is taken as the first energy at which ε₁ rises through zero with an ε₂ under 2, or under 5 if that zero is sharp. The strongest peak of energy loss can lie far higher. Over 8 eV ε₁ often grazes zero, so the plasmon can be many eV wide, and another zero could have counted. Its energy hasn't been tested against measurement."], "values": {"unscreened_plasma_energy_of_free_electrons_eV": 3.54, "least_unscreened_plasma_energy_over_polarisations_eV": 1.97, "polarisation_of_plasmon_and_onset": "along c", "lowest_plasmon_eV": 15.72, "interband_onset_eV": null, "reflectance_percent": {"450 nm": 46, "550 nm": 48, "633 nm": 49, "650 nm": 50}, "permittivity_at_633_nm": {"ε1": 3.5, "ε2": 17}, "interband_ε2": {"0.5 eV": 51, "0.75 eV": 34, "1 eV": 24, "1.25 eV": 21, "1.5 eV": 19, "2 eV": 17, "3 eV": 12, "5 eV": 10}, "colour_CIELAB": {"L*": 75, "a*": 1, "b*": 2, "C*": 2}, "sunlight_absorbed_by_an_opaque_piece_percent": 46, "daylight_through_a_10_nm_film_percent": 27, "width_of_hyperbolic_range_eV": 0.0, "absorption_of_a_small_sphere_in_water_um2_per_um3": {"400 to 700 nm": 15, "700 to 1350 nm": 5.9}, "mean_interband_ε2_from_800_to_2500_nm": 28}, "structure": {"cell": {"a": 8.077, "c": 3.402}, "sites": [["Hf", "3f", 0.3886, 0, 0], ["Hf", "3g", 0.7464, 0, 0.5], ["Ir", "1a", 0, 0, 0], ["In", "2d", "1/3", "2/3", 0.5]], "relaxed_in": "r²SCAN", "starting_structure": "a calculated one from the Alexandria database"}, "ground_state": {"method": "r²SCAN", "program": "dft", "energy_above_hull_meV_per_atom": 7, "magnetic_order": "none"}, "notes_on_the_results": {"notes": ["The free electrons' plasma energy is 3.54 eV (2.0 across c and 5.5 along c). The plasmon is given for light polarised along c, where the crystal conducts best. That polarisation's ε₁ first rises through zero at 2.13 eV, but with an ε₂ of 14 that is too damped to count as a plasmon. The lowest zero that is sharp, or has little loss, is the plasmon at 15.72 eV.", "For light polarised along c, the ε₂ of the transitions between bands is already over 1 at 0.3 eV, the lowest energy that is looked at, so no onset is given. A clear window, in which it stays under 1 just above the plasmon, is looked for only where the plasmon lies under 5 eV.", "At 633 nm, by axis, ε is 6.0 + 19i across c and −1.6 + 13i along c.", "The absorption of a small sphere of it in water has no strong, clear peak between 0.5 and 5 eV, but rises to 49 μm² per μm³ by 5 eV. The sphere's plasmon needs ε₁ near −3.5 and a small ε₂.", "From 0.73 eV to 2.12 eV, ε₁ is negative for one polarisation and positive for another, and that is the widest of several such stretches. But to count as hyperbolic it has to be larger in size than ε₂ in both, and no such range is 0.05 eV wide. Within that stretch it comes nearest at 1.42 eV, where ε is 6.2 + 20i across c and −5.5 + 18i along c."]}, "run_times": {"this_property": ["r²SCAN single point with independent-particle optics (9 atoms, 468 k-points, 193 bands, k·p interpolation between the k-points): 2.1 min on 4 vCPUs (Intel Xeon)."]}}